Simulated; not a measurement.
{"formula": "TbFe5P3", "space_group": "Pnma", "property": "relaxed structure and formation energy", "method": {"name": "r²SCAN", "program": "our DFT code", "known_error": "On magnetic metals in our tests, it missed measured formation enthalpies by 0.08 eV per atom and volumes by 2% on average. Its competing phases and elements may have used any of our builds. Put on one zero, their energies agreed within 0.13 meV per atom in nine of ten, but about one magnetic run in fifty ended in another state."}, "notes": ["A learned potential took the relaxation's first steps, and DFT finished it. No distortion of lower symmetry was looked for, except any that an order of spins or orbitals brings, so the crystal may be unstable against one.", "The hull is built from a list of measured and predicted phases of these elements, in the same method. Most of those were relaxed by a learned potential and then loosely by DFT, which in a few left the potential's cell as it was.", "The states at the Fermi level are averaged over about 0.1 eV.", "A label such as Fe1 counts that element's sites, in the structure's order.", "Our list of phases has no other structure of this formula, so none was compared.", "Tb is calculated as trivalent, with its 4f electrons held in the core, so their moment and levels are left out. Its PAW file is pslibrary's, regenerated with an added f projector that was set by agreement with VASP.", "Holding 4f in the core leaves false steps in formation energy from one lanthanide to the next. The energy above the hull mostly cancels these steps. r²SCAN puts the magnetic metals Cr, Fe and Co too low in energy beside many of their compounds, so one that has been made can seem unstable, most of all where that element is among its competing phases. In our tests, the formation energies of CoSb, Co₂P, Zr₂Co, HfCo₂, FeGe, FeSi and Cr₃Si lay about 0.1 to 0.2 eV per atom above measured ones, but those of Pt's alloys with Cr or Fe (CrPt₃, FePt, FePt₃ and Fe₃Pt) lay about as far below. A frozen 4f shell overstates the lanthanides' contraction.", "r²SCAN can give a metal moments that are too large, or that the real one lacks, and can choose the wrong order."], "structure": {"cell": {"a": 12.294, "b": 3.631, "c": 10.752}, "sites": [["Tb", "4c", 0.2078, 0.25, 0.0874], ["Fe", "4c", 0.1829, 0.25, 0.7897], ["Fe", "4c", 0.1899, 0.25, 0.3805], ["Fe", "4c", 0.4353, 0.25, 0.9636], ["Fe", "4c", 0.4764, 0.25, 0.2201], ["Fe", "4c", 0.4966, 0.25, 0.5895], ["P", "4c", 0.1155, 0.25, 0.5879], ["P", "4c", 0.3786, 0.25, 0.7632], ["P", "4c", 0.3799, 0.25, 0.4115]], "relaxed_in": "r²SCAN", "before_relaxation": {"source": "a calculated one from the Materials Project", "space_group": "Pnma", "cell": {"a": 11.829, "b": 3.658, "c": 10.324}, "sites": [["Tb", "4c", 0.2043, 0.25, 0.0814], ["Fe", "4c", 0.1761, 0.25, 0.7807], ["Fe", "4c", 0.2002, 0.25, 0.3772], ["Fe", "4c", 0.4332, 0.25, 0.9638], ["Fe", "4c", 0.4879, 0.25, 0.206], ["Fe", "4c", 0.4903, 0.25, 0.5951], ["P", "4c", 0.1126, 0.25, 0.5791], ["P", "4c", 0.3714, 0.25, 0.7671], ["P", "4c", 0.3959, 0.25, 0.3978]]}}, "values": {"formation_energy_eV_per_atom": -0.626, "energy_above_hull_meV_per_atom": 16, "band_gap_eV": 0.0, "states_at_fermi_level_per_eV_per_atom": 0.46, "unenhanced_sommerfeld_coefficient_mJ_per_K2_per_mol_of_atoms": 1.09, "density_g_per_cm3": 7.35, "volume_Å3_per_atom": 13.33, "magnetic_order_without_4f_moments": "antiferromagnetic", "kind_of_order_is_decided_in_this_method": true, "net_moment_without_4f_moments_μB_per_formula_unit": 0.0, "dimensions_of_bonding": 3, "is_polar": false, "nearest_neighbours_Å": {"Fe–P": 2.26, "Tb–P": 2.83}, "neighbours": {"Tb": "6 P at 2.83 Å, 12 Fe at 3.10 to 3.60 Å and 2 Tb at 3.63 Å [TbP₆ trigonal prism]", "Fe1, Fe2 and Fe5": "4 P at 2.32 to 2.42 Å, 5 Fe at 2.54 to 2.84 Å and 3 Tb at 3.10 to 3.22 Å [FeP₄ tetrahedron, angles 100 to 115°]", "Fe3": "4 P (1 at 2.26, 1 at 2.28 and 2 at 2.34 Å), 7 Fe (4 at 2.54, 1 at 2.80 and 2 at 2.89 Å) and 1 Tb at 3.10 Å [FeP₄ tetrahedron, angles 94 to 118°]", "Fe4": "5 P (1 at 2.38, 2 at 2.55 and 2 at 2.57 Å) and 8 Fe at 2.76 to 2.89 Å", "P1 and P2": "7 Fe at 2.26 to 2.57 Å and 2 Tb at 2.83 Å", "P3": "7 Fe at 2.36 to 2.39 Å and 2 Tb at 2.83 Å"}, "lowest_mixture_of_other_formulas": [{"formula": "Fe3P", "space_group": "I-4", "share_of_atoms": 0.667, "formation_energy_eV_per_atom": -0.264, "structure_is_from": "the Materials Project"}, {"formula": "TbP", "space_group": "Fm-3m", "share_of_atoms": 0.222, "formation_energy_eV_per_atom": -1.874, "structure_is_from": "the Materials Project"}, {"formula": "FeP", "space_group": "Pnma", "share_of_atoms": 0.111, "formation_energy_eV_per_atom": -0.45, "structure_is_from": "the Materials Project"}], "energy_above_that_mixture_meV_per_atom": 16}, "notes_on_the_results": {"notes": ["Through its 6 P, Tb shares faces with 2 Tb, edges with 12 Fe, and corners with 18 Fe. Through their 4 P, Fe1, Fe2 and Fe5 each share edges with 3 Tb and 5 Fe, and corners with 2 Tb and 14 Fe (Fe–P–Fe 98 to 143°). Through its 4 P, Fe3 shares edges with 1 Tb and 7 Fe, and corners with 6 Tb and 10 Fe (Fe–P–Fe 98 to 138°). Through its 5 P, Fe4 shares edges with 2 Tb and 10 Fe, and corners with 6 Tb and 10 Fe (Fe–P–Fe 112 to 139°).", "The formation energy is relative to hcp Tb (taken without spin, though weak 5d moments would lower that metal by about 20 meV per atom in r²SCAN with 4f frozen), ferromagnetic bcc Fe and black P (measured enthalpies usually start from red P or else from white P, which lies higher).", "The relaxed crystal is itself among the listed phases, one from the Materials Project, and the Materials Project or the COD lists a sample in its space group."]}, "run_times": {"relaxation_and_ground_state": ["The learned potential PET-OMat, first guess at the structure, which DFT may not use (36 atoms): 8 s on 4 vCPUs (Intel Xeon).", "Our DFT code, r²SCAN single point (36 atoms, 24 k-points, spin-polarised): 70 s on 4 vCPUs (Intel Xeon).", "Our DFT code, r²SCAN single point, 77 runs: from 23 s (36 atoms, 108 k-points, light settings) to 19 min (72 atoms, 48 k-points, spin-polarised, light settings) on 16 vCPUs, summing to 3.3 h.", "Our DFT code, r²SCAN relaxation, 9 runs (36 atoms, spin-polarised): from 99 s (90 k-points, 5 steps) to 5.6 min (90 k-points, 10 steps) on 16 vCPUs (Intel Xeon), summing to 29 min.", "Our DFT code, r²SCAN single point with band energies (36 atoms, 180 k-points, bands at 164 k-points, spin-polarised): 3.5 min on 16 vCPUs (Intel Xeon).", "Together these used 61 vCPU-hours."]}}